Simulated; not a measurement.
{"formula": "FeZr2F11", "space_group": "Ibam", "property": "orbital make-up of the electronic states", "method": {"name": "r²SCAN+U (U = 2.5 eV on Fe), with Löwdin's projections of the states", "program": "our DFT code", "known_error": "In our tests on eleven compounds of Cr to Ni, VASP's U, which acts on other orbitals than our DFT code's, gave the d states 1 to 9 points more of the valence edge, in one made the lowest empty state another band's, and moved the d states' centre up by up to 0.4 eV and the anion's p down by up to 0.6 in the five where those were compared, while another choice of orbitals often changes a share by 10 to 60% of itself."}, "notes": ["Our DFT code projects the states on free atoms' orbitals, made orthogonal by Löwdin's method, and our own script averages over energy, so counts and shares are approximate.", "A shell's centre is the mean energy of the middle 80% of its filled states, over all its element's atoms, and its marks are the means around their 10% and 90% points. Its count includes its share of the bonds, so a formally empty shell has one too.", "What a shell has below the lowest energy that is counted, as in the 2s bands of N, O and F, is left out, so its count can be short.", "Energies are from the valence-band top, and states are counted down to −12 eV. A shell may have gaps between its marks, so its centre is a mean and needn't be a level. Weight in a distant band can pull a mark far out, and the centre too.", "The U lowers the filled states of the shell that it acts on and raises the empty ones, so these figures depend on its size.", "The shares of the highest filled and the lowest empty state are means over any states that are degenerate with them. Those within 0.3 eV can differ, since a flatter band nearby can outweigh that state.", "The rest of the states lies in shells that aren't named, such as most elements' outer s, or in no orbital, as between the atoms. Most metals' empty p shells aren't projected on, so their neighbours' counts and shares take in part of that weight.", "The remaining notes are on the crystal's structure and ground state.", "In our tests on five chlorides and bromides, the gap in r²SCAN with a U was up to 1.5 eV too narrow. We have tested no fluoride, whose gap may be several eV too narrow.", "r²SCAN+U can choose the wrong magnetic order, or give one to a crystal that really has none."], "structure": {"cell": {"a": 7.813, "b": 9.629, "c": 10.128}, "sites": [["Fe", "4a", 0, 0, 0.25], ["Zr", "8j", 0.1264, 0.311, 0], ["F", "4d", 0.5, 0, 0], ["F", "8j", 0.1369, 0.7155, 0], ["F", "16k", 0.0801, 0.137, 0.131], ["F", "16k", 0.2354, 0.3995, 0.1527]], "relaxed_in": "r²SCAN+U (U = 2.5 eV on Fe)", "starting_structure": "a calculated one from the Alexandria database"}, "values": {"filled_shells": {"Fe 3d": {"electrons_per_atom": 5.5, "centre_eV": -5.3, "lower_mark_eV": -6.3, "upper_mark_eV": -1.6}, "Zr 4d": {"electrons_per_atom": 1.5, "centre_eV": -2.91, "lower_mark_eV": -4.2, "upper_mark_eV": -1.1}, "F 2p": {"electrons_per_atom": 5.6, "centre_eV": -1.71, "lower_mark_eV": -3.7, "upper_mark_eV": -0.4}}, "shares_within_0.3_eV_of_the_valence_band_top_percent": {"F 2p": 98, "Fe 3d": 1}, "shares_within_0.3_eV_of_the_conduction_band_bottom_percent": {"Fe 3d": 89, "F 2p": 9, "Zr 4d": 1, "the rest": 1}, "shares_of_the_highest_filled_state_percent": {"F 2p": 98, "Fe 3d": 1}, "shares_of_the_lowest_empty_state_percent": {"Fe 3d": 90, "F 2p": 7, "Zr 4d": 1, "the rest": 2}}, "ground_state": {"method": "r²SCAN+U", "program": "our DFT code", "energy_above_hull_meV_per_atom": 102, "magnetic_order": "antiferromagnetic"}, "run_times": {"this_property": ["Our DFT code, r²SCAN+U single point with density of states (56 atoms, 36 k-points, 252-point k-mesh for the density of states, spin-polarised): 4.5 min on 16 vCPUs (AMD EPYC)."]}}